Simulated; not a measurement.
{"formula": "LaTa3O9", "space_group": "C2/m", "property": "point defect", "of": {"defect": "Ta on La's site"}, "method": {"name": "HSE06 supercell at one k-point, with the atoms held where r²SCAN left them after a search in PBEsol, and corrected for its size", "program": "VASP 6.6.1, with our DFT code for the band gap and the permittivities, and pydefect 0.10.1 for the correction"}, "notes": ["Charges from +2 to 0 were calculated, in a supercell of 78 atoms whose images lie 9.7 Å apart. There, at one mean-value k-point, away from Γ, VASP relaxed 13 defect structures with PBEsol, and then, with r²SCAN, the best at each charge that the defect held. A relaxation stops, often at its first step in the second functional, once it is predicted to gain under 4 meV more in the first or 8 meV in the second, and that gain is counted. One that runs out of steps may have up to 50 meV left. The size correction (after Kumagai and Oba) uses a static permittivity of 58 to 131 by axis.", "Where Ta has a partly filled d or f shell, its levels are less sure, since its structures and spins come from semilocal functionals, and a hybrid too can misplace such a shell.", "Each charge's spin was chosen at a k-point that splits degenerate levels, and in PBEsol unless another came close there, so a higher one may be the true one. Only the nearest neighbours are listed, so longer bonds may be left out.", "In such a compound of Ta, HSE06's gap may be too wide as well as too narrow, and the levels' depths err with it.", "The remaining notes are on the crystal's structure and ground state.", "The gap in r²SCAN is typically 20 to 30% too narrow, by our tests."], "caution": "Some of these results are doubtful; see the notes after them.", "structure": {"cell": {"a": 16.651, "b": 5.541, "c": 9.689, "beta": 125.02}, "sites": [["La", "4i", 0.1681, 0, 0.0008], ["Ta", "4i", 0.0846, 0, 0.2518], ["Ta", "4i", 0.2473, 0, 0.734], ["Ta", "4i", 0.424, 0, 0.26], ["O", "2a", 0, 0, 0], ["O", "2d", 0, 0.5, 0.5], ["O", "4i", 0.1656, 0, 0.4963], ["O", "4i", 0.3248, 0, 0.0004], ["O", "8j", 0.0091, 0.2406, 0.7673], ["O", "8j", 0.165, 0.2412, 0.233], ["O", "8j", 0.1734, 0.2495, 0.7703]], "relaxed_in": "r²SCAN", "starting_structure": "a calculated one from the Materials Project"}, "values": {"host_band_gap_eV": 3.79, "stable_charges": [2, 1, 0], "further_charges_may_be_stable": true, "transition_levels": [{"charges": "+2/+1", "above_valence_band_eV": 3.14, "below_conduction_band_eV": 0.65}, {"charges": "+1/0", "above_valence_band_eV": null, "below_conduction_band_eV": null}]}, "ground_state": {"method": "r²SCAN", "program": "our DFT code", "energy_above_hull_meV_per_atom": 16, "magnetic_order": "none"}, "notes_on_the_results": {"notes": ["VASP then ran HSE06 on three of the defect's structures and on the perfect cell, with the atoms held. Those are the states that were stable in r²SCAN or might become so, with any other spin that lay lowest in PBEsol but that neither of the two could hold, and the hybrid hasn't tested any other charge. The valence-band top is the perfect cell's highest level, moved by r²SCAN's step from its k-point to the true top, and the gap of 3.8 eV is HSE06's by our DFT code. These values leave out spin–orbit coupling, which narrows the ground state's gap by 0.05 eV.", "As the Fermi level rises through the gap, the defect's charge goes from +2 to +1, then 0. (+2/+1) lies 3.14 eV above the valence-band top and 0.65 eV below the conduction-band bottom. (+1/0) isn't settled: at a charge of 0, a further electron may well be held like the one before it, but this method can't show by how much. It isn't known whether the defect can turn negative.", "Counting from the valence-band top, the study from r²SCAN's energies, in the same gap, has (+2/+1) at 2.91 eV; (+1/0) not settled. That study's energy at a charge of +1 isn't plain r²SCAN's, whose self-interaction tends to spread a carrier. The trapped electron's energy is taken from its orbital, as calculated in the same structure without that carrier.", "At a charge of +2, it has 8 O at 2.01 to 2.24 Å, where La had 12 O at 2.61 to 2.79 Å (of which 4 O are now 3.53 to 3.64 Å away), and lies 0.8 Å off the site. At a charge of +1, with one unpaired electron and 85% of the atoms' spin on one Ta, it has 8 O at 2.08 to 2.35 Å, where La had 12 O at 2.61 to 2.79 Å (of which 4 O are now 3.59 to 3.64 Å away), and lies 0.8 Å off the site.", "With self-interaction taken out, the study in r²SCAN traps an electron 0.88 eV from the conduction-band bottom, at a charge of +1. Methods can differ by half an eV or more on such a carrier, even on one structure.", "The remaining notes are on the crystal's structure and ground state.", "The crystal lies 16 meV per atom above another structure of this formula, one built by analogy with a form of PrTa₃O₉, in space group P2_1/m.", "Another structure of this formula, a measured one (COD 1540895) in space group Pnma, lies 12 meV per atom below the crystal."], "on_the_method": {"known_error": "This sort of defect wasn't checked systematically, but donors' levels deeper than 0.1 eV were 0.3 eV from measured ones on average, and anion vacancies' 0.5 eV."}}, "run_times": {"this_property": ["Our DFT code, r²SCAN single point (26 atoms, 36 k-points): 16 s on 4 vCPUs (AMD EPYC).", "Our DFT code, HSE06 single point with band energies (26 atoms, 36 k-points, bands at 4 k-points): 4.8 min on 16 vCPUs (AMD EPYC).", "Our DFT code, r²SCAN single point with band energies (26 atoms, 72 k-points, bands at 4 k-points): 10 s on 16 vCPUs (AMD EPYC).", "Our DFT code, r²SCAN DFPT Γ-point phonons, permittivity and Born charges with their ground state (26 atoms, 36 k-points, further k-points of its own for the field's response): 1.9 min on 16 vCPUs (AMD EPYC).", "Our DFT code, r²SCAN DFPT Γ-point phonons with their ground state (26 atoms, 108 k-points): 2.4 min on 16 vCPUs (AMD EPYC).", "pydefect, finite-size charge corrections, 22 runs: 2 to 5 s each on 4 vCPUs, summing to 61 s.", "Its runs, timed or not, include those on the perfect crystal, and the semilocal search for the defect's structures."]}}